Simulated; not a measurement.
{"formula": "C7H14CdN2O11P2", "space_group": "P-1", "property": "spin–orbit splittings at the band edges", "method": {"name": "r²SCAN with spin–orbit coupling", "program": "dft", "known_error": "In our tests on 11 semiconductors with no atom heavier than tellurium, r²SCAN's split-off energies were typically 5% under the measured ones (in Carrier and Wei, arXiv:cond-mat/0403409), while its gaps are usually too narrow, and its spin splittings have had only one test against measurement (Sakano et al., arXiv:1205.3005)."}, "notes": ["The bands, and so the gap, were made self-consistent with spin–orbit coupling, with no atom moved.", "The crystal has an inversion, which with time reversal keeps every level twofold, so no band's spins are split.", "Coordinates of k are in the reciprocal axes of the conventional cell.", "The remaining notes are on the crystal's structure and ground state.", "The gap in r²SCAN+rVV10 is typically 20 to 30% too narrow, by our tests."], "values": {"r²SCAN_gap_without_the_coupling_eV": 2.92, "r²SCAN_gap_with_the_coupling_eV": 2.92, "valence_top_at": "zone-boundary point k = (0.5, 0.5, 0.5)", "conduction_bottom_at": "near k = (0.33, −0.33, 0.17)", "valence_spin_splitting_meV": 0, "valence_spin_splitting_coefficient_α_eV_Å": 0, "conduction_spin_splitting_meV": 0, "conduction_spin_splitting_coefficient_α_eV_Å": 0}, "structure": {"cell": {"a": 8.048, "b": 9.174, "c": 10.582, "alpha": 69.48, "beta": 70.54, "gamma": 70}, "sites": [["N", "2i", 0.0016, 0.3524, 0.3098], ["N", "2i", 0.2395, 0.6635, 0.4913], ["H", "2i", 0.0824, 0.8572, 0.6515], ["H", "2i", 0.0791, 0.4297, 0.2409], ["H", "2i", 0.1794, 0.487, 0.9393], ["H", "2i", 0.2242, 0.785, 0.4813], ["H", "2i", 0.2705, 0.1632, 0.9201], ["H", "2i", 0.26, 1.0039, 0.7069], ["H", "2i", 0.295, 0.2338, 0.4953], ["H", "2i", 0.3323, 0.947, 0.5714], ["H", "2i", 0.3789, 0.6238, 0.9807], ["H", "2i", 0.4452, 0.6843, 0.3129], ["H", "2i", 0.4564, 0.0482, 0.8722], ["H", "2i", 0.4818, 0.1356, 0.2908], ["H", "2i", 0.4981, 0.4003, 0.3058], ["H", "2i", 0.5229, 0.7215, 0.9293], ["Cd", "2i", 0.1804, 0.8752, 0.0834], ["C", "2i", 0.0197, 0.2061, 0.2769], ["C", "2i", 0.0271, 0.3173, 0.7037], ["C", "2i", 0.127, 0.5797, 0.5952], ["C", "2i", 0.148, 0.4182, 0.5962], ["C", "2i", 0.2818, 0.3561, 0.4931], ["C", "2i", 0.3687, 0.6017, 0.3903], ["C", "2i", 0.3948, 0.4474, 0.388], ["P", "2i", 0.0146, 0.7368, 0.8996], ["P", "2i", 0.2427, 0.0657, 0.2947], ["O", "2i", 0.0407, 0.8798, 0.9234], ["O", "2i", 0.0481, 0.1778, 0.6968], ["O", "2i", 0.0951, 0.6245, 0.202], ["O", "2i", 0.1473, 0.3244, 0.0018], ["O", "2i", 0.1984, 0.6012, 0.8971], ["O", "2i", 0.2336, 0.9727, 0.445], ["O", "2i", 0.306, 0.9612, 0.1957], ["O", "2i", 0.3249, 0.0637, 0.8903], ["O", "2i", 0.3535, 0.923, 0.6638], ["O", "2i", 0.3686, 0.1837, 0.2474], ["O", "2i", 0.4354, 0.6787, 0.0123]], "relaxed_in": "r²SCAN+rVV10", "starting_structure": "a measured one from the Crystallography Open Database"}, "ground_state": {"method": "r²SCAN+rVV10", "program": "dft", "energy_above_hull_meV_per_atom": 146, "magnetic_order": "none"}, "notes_on_the_results": {"notes": ["Without the coupling, neither edge is a threefold level that lies clear of the other bands, so no split-off energy is given."]}, "run_times": {"this_property": ["r²SCAN single point, 2 runs (74 atoms): 13 s (18 k-points) and 27 s (60 k-points) on 16 vCPUs (AMD EPYC).", "r²SCAN single point with band energies, 2 runs (74 atoms, 18 k-points): 24 s (bands at 38 k-points) and 49 s (bands at 96 k-points) on 16 vCPUs (AMD EPYC).", "r²SCAN+SOC single point with band energies (74 atoms, 18 k-points, with a search for the band edges over many further k-points): 42 s on 16 vCPUs (AMD EPYC).", "Together these used 41 vCPU-minutes."]}}